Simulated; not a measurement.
{"formula": "Ta10TeSe3", "space_group": "P4mm", "property": "relaxed structure and formation energy", "method": {"name": "r²SCAN+rVV10", "program": "dft", "known_error": "On layered crystals in our tests, it missed measured formation enthalpies by 0.08 eV per atom and volumes by 1.9% on average. Its competing phases and elements may have used any of our builds. Put on one zero, their energies agreed within 0.13 meV per atom in nine of ten, but about one magnetic run in fifty ended in another state."}, "notes": ["A learned potential took the relaxation's first steps, and DFT finished it. No distortion of lower symmetry was looked for, except any that an order of spins or orbitals brings, so the crystal may be unstable against one.", "The values with spin–orbit coupling rest on a further run, with no atom moved. All the others leave it out.", "The hull is built from a list of measured and predicted phases of these elements, in the same method. Most of those were relaxed by a learned potential and then loosely by DFT, which in a few left the potential's cell as it was.", "In our tests the cohesive energies of 22 transition metals missed by 0.4 eV per atom on average, and a compound carries its elements' errors in proportion.", "The states at the Fermi level are averaged over about 0.1 eV.", "A label such as Ta1 counts that element's sites, in the structure's order.", "The formation energy is relative to bcc Ta, trigonal Te and trigonal Se.", "Our list of phases has no other structure of this formula, so none was compared."], "structure": {"cell": {"a": 3.372, "c": 23.796}, "sites": [["Ta", "1a", 0, 0, 0], ["Ta", "1a", 0, 0, 0.134], ["Ta", "1a", 0, 0, 0.4212], ["Ta", "1a", 0, 0, 0.556], ["Ta", "1a", 0, 0, 0.6906], ["Ta", "1b", 0.5, 0.5, 0.0676], ["Ta", "1b", 0.5, 0.5, 0.2021], ["Ta", "1b", 0.5, 0.5, 0.4892], ["Ta", "1b", 0.5, 0.5, 0.6227], ["Ta", "1b", 0.5, 0.5, 0.9352], ["Te", "1a", 0, 0, 0.8694], ["Se", "1a", 0, 0, 0.2533], ["Se", "1b", 0.5, 0.5, 0.3699], ["Se", "1b", 0.5, 0.5, 0.7422]], "relaxed_in": "r²SCAN+rVV10", "before_relaxation": {"source": "a calculated one, made by putting other elements into a structure from the Materials Project or the Crystallography Open Database and relaxing it with the learned potential PET-OMat", "space_group": "P4mm", "cell": {"a": 3.408, "c": 24.195}, "sites": [["Ta", "1a", 0, 0, 0], ["Ta", "1a", 0, 0, 0.131], ["Ta", "1a", 0, 0, 0.4209], ["Ta", "1a", 0, 0, 0.5532], ["Ta", "1a", 0, 0, 0.6857], ["Ta", "1b", 0.5, 0.5, 0.0663], ["Ta", "1b", 0.5, 0.5, 0.1986], ["Ta", "1b", 0.5, 0.5, 0.4884], ["Ta", "1b", 0.5, 0.5, 0.6181], ["Ta", "1b", 0.5, 0.5, 0.937], ["Te", "1a", 0, 0, 0.8707], ["Se", "1a", 0, 0, 0.2482], ["Se", "1b", 0.5, 0.5, 0.371], ["Se", "1b", 0.5, 0.5, 0.7355]]}}, "values": {"formation_energy_eV_per_atom": -0.399, "energy_above_hull_meV_per_atom": 10, "cohesive_energy_eV_per_atom": 7.11, "band_gap_eV": 0.0, "states_at_fermi_level_per_eV_per_atom": 0.61, "unenhanced_sommerfeld_coefficient_mJ_per_K2_per_mol_of_atoms": 1.43, "density_g_per_cm3": 13.34, "volume_Å3_per_atom": 19.33, "magnetic_order": "none", "formation_energy_with_spin_orbit_eV_per_atom": -0.402, "band_gap_with_spin_orbit_eV": 0.0, "states_at_fermi_level_with_spin_orbit_per_eV_per_atom": 0.63, "dimensions_of_bonding": 2, "is_polar": true, "nearest_neighbours_Å": {"Ta–Se": 2.68, "Ta–Ta": 2.84, "Ta–Te": 2.85}, "neighbours": {"Ta1": "13 Ta at 2.84 to 3.37 Å and 1 Te at 3.11 Å", "Ta2, Ta8 and Ta9": "1 Se at 2.84 Å and 13 Ta at 2.86 to 3.37 Å", "Ta3, Ta5 and Ta7": "4 Se at 2.68 Å and 9 Ta at 2.88 to 3.37 Å", "Ta4 and Ta6": "14 Ta at 2.86 to 3.37 Å", "Ta10": "9 Ta (4 at 2.84, 1 at 3.15 and 4 at 3.37 Å) and 4 Te at 2.85 Å", "Te": "5 Ta (4 at 2.85 and 1 at 3.11 Å) and 4 Te at 3.37 Å", "Se1, Se2 and Se3": "5 Ta at 2.68 to 2.84 Å"}, "lowest_mixture_of_other_formulas": [{"formula": "Ta3Se", "space_group": "P4/nmm", "share_of_atoms": 0.762, "formation_energy_eV_per_atom": -0.413, "structure_is_from": "our own calculations"}, {"formula": "Ta6Te3Se", "space_group": "P-1", "share_of_atoms": 0.238, "formation_energy_eV_per_atom": -0.394, "structure_is_by_analogy": true}], "energy_above_that_mixture_meV_per_atom": 10}, "notes_on_the_results": {"notes": ["Through their 0 to 4 Te and 0 to 4 Se, Ta1 to Ta3, Ta5 and Ta7 to Ta10 each share edges with 0 to 4 Ta, and corners with 4 to 8 Ta (Ta–Te/Se–Ta 57 to 126°).", "The strongest bonds, judged by their lengths, form layers, and the shortest contact between those is Se–Se at 3.66 Å.", "No lower state came from starting with parallel spins."]}, "run_times": {"relaxation_and_ground_state": ["The learned potential PET-MAD, first guess at the structure, which DFT may not use (14 atoms): 12 s on 4 vCPUs (Intel Xeon).", "r²SCAN+rVV10 single point, 2 runs (14 atoms): 20 s (128 k-points, light settings) and 26 s (49 k-points, spin-polarised) on 4 vCPUs (AMD EPYC).", "r²SCAN+rVV10 single point, 2 runs (14 atoms, 128 k-points, spin-polarised, light settings): 8 to 10 s each on 16 vCPUs (AMD EPYC).", "r²SCAN+rVV10 relaxation, 2 runs (14 atoms): 20 s (484 k-points, 5 steps) and 23 s (128 k-points, 8 steps) on 16 vCPUs (AMD EPYC).", "r²SCAN+rVV10 single point with band energies (14 atoms, 162 k-points, bands at 100 k-points): 18 s on 16 vCPUs (AMD EPYC).", "r²SCAN+rVV10 single point with density of states (14 atoms, 98 k-points, 784-point k-mesh for the density of states): 17 s on 16 vCPUs (AMD EPYC).", "r²SCAN+rVV10+SOC single point with density of states (14 atoms, 98 k-points, 784-point k-mesh for the density of states): 51 s on 16 vCPUs (AMD EPYC).", "Together these used 43 vCPU-minutes."]}}